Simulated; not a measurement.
{"formula": "MgSn2O3", "space_group": "Pnma", "property": "surface energy and band edges", "of": {"face": "(1 0 0)", "termination": "O, with O at 0.30 Å and Sn at 0.64 Å beneath it as cut"}, "method": {"name": "r²SCAN on a slab, with HSE06 for the band edges that are marked so", "program": "dft", "known_error": "In our tests on ten faces, ionisation energies were on average 0.4 eV off in HSE06 and 0.8 in r²SCAN, and up to 1.1 and 1.7 too low (MgO), and seven faces' affinities 0.3 and 0.4 eV off on average, and up to 0.9 and 1.2; the surface energy is untested."}, "notes": ["The band edges are the crystal's own, and leave out the face's states in the gap.", "The cut breaks 6.7 Sn–O (2.09 to 2.21 Å) and 3.4 Mg–O (2.28 Å) bonds per nm², for the two new faces together.", "The slab is bare and stoichiometric. A learned potential (PET-OMat) chose its cut and starting positions, from which r²SCAN relaxed it, with its middle held. A reconstruction may have been missed.", "The values leave out spin–orbit coupling.", "The remaining notes are on the crystal's structure and ground state.", "The gap in r²SCAN is typically 20 to 30% too narrow, by our tests."], "caution": "Some of these results are doubtful; see the notes after them.", "structure": {"cell": {"a": 6.298, "b": 3.62, "c": 16.485}, "sites": [["Mg", "4c", 0.2205, 0.25, 0.1681], ["Sn", "4c", 0.2677, 0.25, 0.5037], ["Sn", "4c", 0.3571, 0.25, 0.8326], ["O", "4c", 0.0409, 0.25, 0.2675], ["O", "4c", 0.088, 0.25, 0.0513], ["O", "4c", 0.1771, 0.25, 0.6346]], "relaxed_in": "r²SCAN", "starting_structure": "a calculated one from the Open Quantum Materials Database", "slab": {"atoms": 144, "thickness_A": 18.9, "surface_cell": {"a": 7.24, "b": 16.49, "gamma": 90.0}}}, "values": {"surface_energy_J_per_m2": 0.61, "ionisation_energy_eV": 4.47, "electron_affinity_eV": 3.19, "ionisation_energy_hse06_eV": 4.61, "electron_affinity_hse06_eV": 2.98, "gap_at_face_eV": 0.87, "empty_surface_states_below_conduction_bottom_eV": 0.41, "tensile_surface_stress_averaged_over_directions_N_per_m": 0.6, "outer_atoms_move_out_from_slab_middle_A": {"O": -0.26}}, "ground_state": {"method": "r²SCAN", "program": "dft", "energy_above_hull_meV_per_atom": 101, "magnetic_order": "none"}, "notes_on_the_results": {"notes": ["Relaxing doubles the face's cell.", "It moves Sn atoms by up to 1.1 Å, so the values are of a face that has rearranged, and may no longer end as it was cut.", "Another cut of this face gives 0.58 J/m²."]}, "run_times": {"this_property": ["The learned potential PET-OMat, first guess at the structure, which DFT may not use (24 atoms): 8 s on 4 vCPUs (Intel Xeon).", "The learned potential PET-OMat, screening and relaxations of candidate slabs, 4 runs: from 2.1 min (at most 128 atoms, 1 face) to 10 min (at most 128 atoms, 13 faces) on 16 vCPUs (AMD EPYC), summing to 19 min.", "r²SCAN single point, 13 runs: from 13 s (48 atoms, 24 k-points) to 83 s (144 atoms, 6 k-points, cell with vacuum) on 16 vCPUs (AMD EPYC), summing to 7.8 min.", "r²SCAN single point, 6 runs: from 17 s (24 atoms, 8 k-points, cell with vacuum) to 42 s (24 atoms, 96 k-points) on 4 vCPUs (AMD EPYC), summing to 2.7 min.", "r²SCAN single point, 4 runs (24 atoms): from 19 s (48 k-points) to 32 s (24 k-points, cell with vacuum) on 4 vCPUs, summing to 93 s.", "r²SCAN single point (48 atoms, 12 k-points, cell with vacuum): 29 s on 16 vCPUs (Intel Xeon).", "r²SCAN relaxation in a fixed cell, 2 runs (24 atoms, 15 k-points, cell with vacuum, 6 steps): 8 to 20 s each on 16 vCPUs (Intel Xeon).", "r²SCAN relaxation in a fixed cell (48 atoms, 5 k-points, cell with vacuum, 6 steps): 4 s on one H100 GPU.", "r²SCAN relaxation in a fixed cell, 9 runs (cell with vacuum): from 17 s (48 atoms, 15 k-points, 4 steps) to 93 s (144 atoms, 3 k-points, 7 steps) on 16 vCPUs (AMD EPYC), summing to 6.1 min.", "r²SCAN single point with band energies, 6 runs (cell with vacuum): from 42 s (48 atoms, 24 k-points, bands at 26 k-points) to 3.5 min (144 atoms, 6 k-points, bands at 17 k-points) on 16 vCPUs (AMD EPYC), summing to 9.9 min.", "r²SCAN single point with band energies, 2 runs (24 atoms, bands at 1 k-point): 15 s (24 k-points) and 22 s (64 k-points) on 4 vCPUs (AMD EPYC).", "HSE06 single point with band energies (24 atoms, 64 k-points, bands at 1 k-point): 84 s on 32 vCPUs (Intel Xeon).", "HSE06 single point, 6 runs (cell with vacuum): from 24 s (24 atoms, 8 k-points) to 2.3 min (96 atoms, 2 k-points) on 16 vCPUs (AMD EPYC), summing to 7.8 min.", "Together these used 15 vCPU-hours and 4 s of an H100.", "These runs were for 6 cuts of its faces together."]}}